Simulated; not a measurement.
{"formula": "Ni6O7", "space_group": "P-1", "property": "orbital make-up of the electronic states", "method": {"name": "r²SCAN+U (U = 2.4 eV on Ni), with Löwdin's projections of the states", "program": "our DFT code", "known_error": "In our tests on eleven compounds of Cr to Ni, VASP's U, which acts on other orbitals than our DFT code's, gave the d states 1 to 9 points more of the valence edge, in one made the lowest empty state another band's, and moved the d states' centre up by up to 0.4 eV and the anion's p down by up to 0.6 in the five where those were compared, while another choice of orbitals often changes a share by 10 to 60% of itself."}, "notes": ["Our DFT code projects the states on free atoms' orbitals, made orthogonal by Löwdin's method, and our own script averages over energy, so counts and shares are approximate.", "A shell's centre is the mean energy of the middle 80% of its filled states, over all its element's atoms, and its marks are the means around their 10% and 90% points. Its count includes its share of the bonds, so a formally empty shell has one too.", "What a shell has below the lowest energy that is counted, as in the 2s bands of N, O and F, is left out, so its count can be short.", "Energies are from the valence-band top, and states are counted down to −12 eV. A shell may have gaps between its marks, so its centre is a mean and needn't be a level. Weight in a distant band can pull a mark far out, and the centre too.", "The U lowers the filled states of the shell that it acts on and raises the empty ones, so these figures depend on its size.", "The shares of the highest filled and the lowest empty state are means over any states that are degenerate with them. Those within 0.3 eV can differ, since a flatter band nearby can outweigh that state.", "The rest of the states lies in shells that aren't named, such as most elements' outer s, or in no orbital, as between the atoms. Most metals' empty p shells aren't projected on, so their neighbours' counts and shares take in part of that weight.", "The remaining notes are on the crystal's structure and ground state.", "In our tests on oxides of divalent Mn or Ni, the gap in r²SCAN with a U was mostly too narrow, by up to 1.8 eV.", "r²SCAN+U can choose the wrong magnetic order, or give one to a crystal that really has none."], "caution": "The crystal's structure or ground state is in some doubt; see the notes after the results.", "values": {"filled_shells": {"Ni 3d": {"electrons_per_atom": 8.2, "centre_eV": -3.2, "lower_mark_eV": -5.9, "upper_mark_eV": -1.3}, "O 2p": {"electrons_per_atom": 5.1, "centre_eV": -3.61, "lower_mark_eV": -6.4, "upper_mark_eV": -0.9}}, "shares_within_0.3_eV_of_the_valence_band_top_percent": {"O 2p": 66, "Ni 3d": 32, "the rest": 2}, "shares_within_0.3_eV_of_the_conduction_band_bottom_percent": {"O 2p": 54, "Ni 3d": 41, "the rest": 5}, "shares_of_the_highest_filled_state_percent": {"O 2p": 66, "Ni 3d": 31, "the rest": 2}, "shares_of_the_lowest_empty_state_percent": {"O 2p": 50, "Ni 3d": 44, "the rest": 7}}, "structure": {"cell": {"a": 5.039, "b": 5.809, "c": 8.915, "alpha": 89.83, "beta": 83.59, "gamma": 73.02}, "sites": [["Ni", "1a", 0, 0, 0], ["Ni", "1c", 0, 0.5, 0], ["Ni", "2i", 0.1459, 0.2124, 0.7163], ["Ni", "2i", 0.2741, 0.9315, 0.4316], ["Ni", "2i", 0.2881, 0.4283, 0.4279], ["Ni", "2i", 0.4237, 0.1469, 0.1472], ["Ni", "2i", 0.4385, 0.6368, 0.1434], ["O", "2i", 0.0062, 0.2302, 0.5112], ["O", "2i", 0.1693, 0.4804, 0.2106], ["O", "2i", 0.1674, 0.9333, 0.1993], ["O", "2i", 0.2924, 0.1839, 0.9273], ["O", "2i", 0.3, 0.6673, 0.9326], ["O", "2i", 0.4573, 0.3624, 0.6301], ["O", "2i", 0.4665, 0.9065, 0.638]], "relaxed_in": "r²SCAN+U (U = 2.4 eV on Ni)", "starting_structure": "a calculated one from the Materials Project"}, "ground_state": {"method": "r²SCAN+U", "program": "our DFT code", "energy_above_hull_meV_per_atom": 56, "magnetic_order": "antiferromagnetic"}, "notes_on_the_results": {"notes": ["The remaining notes are on the crystal's structure and ground state.", "Against the structure on which the magnetic orders were first compared, the lowest one's relaxation strains the crystal by up to 2.0% and shifts atoms by up to 0.10 Å.", "The electrons with a U may settle in several states, and this is the lowest that a search found in this cell."]}, "run_times": {"this_property": ["Our DFT code, r²SCAN+U single point with density of states (52 atoms, 108 k-points, 480-point k-mesh for the density of states, spin-polarised): 21 min on 16 vCPUs (AMD EPYC)."]}}